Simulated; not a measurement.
{"formula": "BaSrTe2", "space_group": "P4/mmm", "property": "band gap under pressure", "method": {"name": "r²SCAN+rVV10, from cells of slightly less and more volume with the shape and atoms relaxed, at 0 K", "program": "dft", "known_error": "In our tests of r²SCAN on nine mostly stiff crystals without moments, the gap's dE/d ln V was on average 1.0 eV from the measured one and its dE/dP 7 meV per GPa, though a soft crystal's error per GPa can be many times that."}, "notes": ["The slopes leave out spin–orbit coupling, which can change them.", "The remaining notes are on the crystal's structure and ground state.", "The gap in r²SCAN+rVV10 is typically 20 to 30% too narrow, by our tests.", "With spin–orbit coupling a gap in r²SCAN+rVV10 is usually too narrow, so it needn't be nearer the real one than the gap without."], "caution": "The crystal's structure or ground state is in some doubt; see the notes after the results.", "values": {"gap_slope_with_pressure_meV_per_GPa": -66.3, "gap_slope_with_log_volume_eV": 2.27, "least_direct_gap_slope_with_log_volume_eV": 2.27, "hydrostatic_bulk_modulus_GPa": 34.2}, "structure": {"cell": {"a": 4.848, "c": 6.855}, "sites": [["Ba", "1a", 0, 0, 0], ["Sr", "1d", 0.5, 0.5, 0.5], ["Te", "1b", 0, 0, 0.5], ["Te", "1c", 0.5, 0.5, 0]], "relaxed_in": "r²SCAN+rVV10", "starting_structure": "a calculated one from the Alexandria database"}, "ground_state": {"method": "r²SCAN+rVV10", "program": "dft", "energy_above_hull_meV_per_atom": 24, "band_gap_eV": 1.97, "band_gap_with_spin_orbit_eV": 1.7, "magnetic_order": "none"}, "notes_on_the_results": {"notes": ["With 2% less and more volume (steps of 0.02 in ln V), and the shape and atoms relaxed, the pressure changes by +0.71 and −0.66 GPa, which is a bulk modulus of 34.2 GPa. Each 1% of volume changes a by 0.33% and c by 0.34%.", "The r²SCAN+rVV10 gap changes by −47 meV when squeezed and by +44 meV when stretched, so dE/d ln V is 2.27 eV and dE/dP is −66.3 meV per GPa.", "The gap stays direct, so the least direct gap has nearly the same slope.", "The remaining notes are on the crystal's structure and ground state.", "Another structure of this formula, one from Alexandria in space group R-3m, lies 18 meV per atom below the crystal."]}, "run_times": {"this_property": ["r²SCAN+rVV10 relaxation in a fixed cell, 5 runs (4 atoms, 256 k-points, 1 step): 9 to 11 s each on 4 vCPUs (AMD EPYC), summing to 50 s.", "r²SCAN+rVV10 single point with band energies, 3 runs (4 atoms, 64 k-points, bands at 33 k-points): 7 to 8 s each on 4 vCPUs (AMD EPYC), summing to 22 s.", "Together these used 4.8 vCPU-minutes."]}}